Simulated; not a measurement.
{"molecule": "SiF2ClBr", "what": "The cross section and rate for the ionisation of bromochlorodifluorosilane by electrons, with its polarisability, in the gas", "formula": "BrClF2Si", "about": "Each species is calculated as one molecule in vacuum, in its lowest form found. Molecules are chosen to fill series, and some have never been made.", "series": ["The ions of SiClBrX2, in the gas", "The ions of SiF2BrX, in the gas", "The ions of SiF2ClX, in the gas", "The ions of SiFₙClBr, in the gas"], "method": {"structure": "The lowest form found of the neutral, a singlet, from starts that the learned potential OrbMol-v2 proposed. It was relaxed in ωB97X-D3(BJ), in PySCF.", "cross_section": "The binary-encounter-Bethe (BEB) model of Kim and Rudd (Phys. Rev. A 50, 3954), a formula with no fitted constant, on the binding and kinetic energies of Hartree–Fock orbitals from PySCF 2.15.1. Those are in def2-TZVP. The level with the largest share (94%) of the orbital that ωB97X-D3(BJ)'s ion lacks is moved to ωB97M-V's vertical ionisation energy, as is any that lies above that, and the others keep Hartree–Fock's energies, which are often too deep. The rates depend strongly on those levels, so they're rougher than the peak. It's the total over all the ions that a collision gives, but leaves out excitation followed by autoionisation. Orbitals of like energies are listed together. Atoms beyond Ne have that basis uncontracted, and SBKJC core potentials, after Huo and Kim (Chem. Phys. Lett. 319, 576). Ionisation from those cores is left out.", "on_G₀W₀'s_levels": "The same sum, on ωB97X-D3(BJ)'s orbitals in that basis, with their binding energies from PySCF's G₀W₀ (density-fitted, by analytic continuation), and with no level moved. Each estimates a band of the photoelectron spectrum, without spin–orbit coupling, though beyond about 20 eV a real band often breaks up into satellites. Levels that DFT puts deeper than 40 eV only keep DFT's energies, and are marked so. A level's make-up is Löwdin's, in the free atoms' orbitals.", "dipole_and_polarisability": "ωB97M-V without its VV10 term, in PySCF, with all electrons in x2c-TZVPPall and diffuse functions. The polarisability is the electronic part alone, from the dipole in small static fields."}, "checks_against_measurements": ["On 13 measured peak cross sections of main-group molecules (etchants, CO2 and halides of Si, Ga, Ge and Sn), BEB on Hartree–Fock's levels is off by a mean of 1.54 Å² (20.6%), and it misses the limits that were set beforehand (20% in values, 50% in their differences, and 85% of those with the right sign). Its mean signed error is -9.8%, and its largest is 3.71 Å². Its differences between related molecules are 38% off, and 10 of the 11 that are clearly not zero have the right sign. On those 13, BEB on G₀W₀'s levels is off by 22.7%, and misses the limits too. On 7 more (alcohols, oxides of nitrogen and C2H2), which are too few to judge, the two are off by 12.5% and 20.6%, or 16.1% and 19.5% with a rough value for SiMe4.", "The rates, and the cross sections away from the peak, aren't checked.", "On 240 measured photoelectron bands up to 20 eV, of 50 small closed-shell molecules with no metal (matched in order), G₀W₀ is off by a mean of 0.24 eV (1.6%) and at most 1.0 eV, which passes the limit of 3% that was set beforehand. On 58 measured first bands of closed shells, many with heavy atoms, G₀W₀ is off by a mean of 0.15 eV (1.3%) and at most 0.5 eV, which passes the limit of 3% that was set beforehand. Radicals' aren't checked.", "On 16 measured polarisabilities (of hydrides, halides, three metallocenes and OsO4), ωB97M-V is off by a mean of 0.31 Å³ (3.6%), which passes the limit of 6% that was set beforehand, as do its trends. Its mean signed error is -2.2%, and its largest is 0.93 Å³. Its differences between related molecules are 11% off, and 23 of the 23 that are clearly not zero have the right sign."], "vertical_ionisation_energy_eV": {"ωB97M-V": 11.69, "PBE0-D3(BJ)": 11.52, "r²SCAN-D4": 11.38, "B2GP-PLYP-D3(BJ)": 11.73, "CCSD(T)": 11.83}, "Hartree–Fock_orbitals_[binding_eV,kinetic_eV,electrons]": [[12.3, 19.9, 2, "moved to the ionisation energy"], [12.5, 19.6, 2], [13.9, 24.2, 4], [14.8, 27.4, 2], [16.8, 34.1, 2], [18.5, 85.9, 2], [18.9, 82.5, 2], [19.7, 72.8, 4], [20.5, 78.9, 2], [22.3, 66.5, 2], [29.3, 13.5, 2], [31.1, 14.5, 2], [44.4, 102.3, 4], [716.4, 1013.4, 4]], "BEB_cross_section_Å²": {"12 eV": 0.0344, "15 eV": 0.796, "20 eV": 2.79, "30 eV": 6.13, "50 eV": 9.16, "70 eV": 10.0, "100 eV": 9.97, "200 eV": 8.2, "500 eV": 4.96, "1000 eV": 3.05}, "its_peak": {"eV": 82, "Å²": 10.1}, "BEB_rate_coefficient_for_Maxwellian_electrons_m³_per_s": {"kT = 2 eV": {"value": 1.1e-16, "with_the_methods'_highest_and_lowest_ionisation_energies": [1e-16, 1.2e-16]}, "kT = 3 eV": {"value": 1.2e-15, "with_the_methods'_highest_and_lowest_ionisation_energies": [1.2e-15, 1.3e-15]}, "kT = 5 eV": {"value": 9.7e-15, "with_the_methods'_highest_and_lowest_ionisation_energies": [9.6e-15, 1e-14]}, "kT = 10 eV": {"value": 6e-14, "with_the_methods'_highest_and_lowest_ionisation_energies": [5.9e-14, 6.1e-14]}}, "on_G₀W₀'s_levels": {"G₀W₀_levels_[binding_eV,kinetic_eV,electrons,make-up]": [[11.9, 21.3, 4, "85% Br 4p"], [13.2, 28.5, 2, "85% Cl 3p"], [13.3, 23.6, 2, "67% Cl 3p, 26% Br 4p"], [14.0, 35.3, 2, "39% Br 4p, 33% Cl 3p"], [15.8, 49.9, 2, "43% F 2p, 34% Cl 3p"], [16.3, 85.4, 2, "95% F 2p"], [16.7, 81.8, 2, "96% F 2p"], [17.6, 63.5, 4, "72% F 2p"], [18.4, 79.5, 2, "89% F 2p"], [20.1, 61.0, 2, "64% F 2p"], [25.2, 13.8, 2, "76% Br 4s"], [26.5, 14.8, 2, "73% Cl 3s"], [38.4, 102.4, 4, "86% F 2s"], [674.6, 1012.8, 4, "100% F 1s", "DFT's"]], "BEB_cross_section_Å²": {"12 eV": 0.0135, "15 eV": 0.972, "20 eV": 3.27, "30 eV": 6.99, "50 eV": 10.3, "70 eV": 11.1, "100 eV": 11.1, "200 eV": 9.06, "500 eV": 5.46, "1000 eV": 3.35}, "its_peak": {"eV": 81, "Å²": 11.2}, "BEB_rate_coefficient_for_Maxwellian_electrons_m³_per_s": {"kT = 2 eV": 1.3e-16, "kT = 3 eV": 1.4e-15, "kT = 5 eV": 1.1e-14, "kT = 10 eV": 6.8e-14}, "agreement": "Its first level, at 11.87 eV, is 1% above ωB97M-V's vertical ionisation energy without its spin–orbit shift. Its peak is 11% above that on Hartree–Fock's levels, and its rate at kT = 3 eV is 17% above theirs."}, "in_ωB97M-V": {"dipole_moment_D": 0.8, "mean_polarisability_Å³": 8.41}, "atoms_in_ωB97X-D3(BJ)_Å": "Si 0.000 0.000 0.000; F 1.157 -0.858 -0.641; F 0.514 1.485 0.117; Cl -0.402 -0.703 1.837; Br -1.742 -0.061 -1.285", "run_times": ["ωB97X-D3(BJ) relaxations of a neutral species, with its vibrations, and its single points in four functionals and with spin–orbit coupling, and its ions at that structure, its Hartree–Fock orbitals and its dipole in small fields, in PySCF (5 atoms): 284 s on 4 vCPUs (AMD EPYC).", "ωB97X-D3(BJ) single points of a neutral and its cation, with the neutral's Hartree–Fock orbitals and G0W0 levels, in PySCF (5 atoms): 62 s on 4 vCPUs (Intel Xeon)."]}